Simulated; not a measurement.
{"formula": "Zr6NiAs2", "space_group": "P-62m", "property": "optical response and colour of a metal", "method": {"name": "r²SCAN", "program": "dft", "known_error": "In our tests on 21 metals, its reflectance near 633 nm missed the measured one by 4 percentage points in the median, but by 19 to 28 in copper, TiN and AuAl₂, and in an earlier test by 38 in VN."}, "notes": ["The spectrum is that of independent particles, without local fields or spin–orbit coupling. The free electrons' damping isn't calculated, but taken as 0.1 eV. The transitions between bands are smeared by 0.1 eV, and their lifetimes, which would smooth peaks and dips, are left out.", "A reflectance is a flat surface's at normal incidence, and the colour is that of its mirror reflection in daylight. They and ε are means over polarisations. The film is free-standing and has that mean ε, and the sunlight is AM1.5G. The sphere is far smaller than the wavelength, and a value for a range is a mean over photon energy.", "The lowest plasmon is taken as the first energy at which ε₁ rises through zero with an ε₂ under 2, or under 5 if that zero is sharp. The strongest peak of energy loss can lie far higher. Over 8 eV ε₁ often grazes zero, so the plasmon can be many eV wide, and another zero could have counted. Its energy hasn't been tested against measurement."], "values": {"unscreened_plasma_energy_of_free_electrons_eV": 3.12, "least_unscreened_plasma_energy_over_polarisations_eV": 2.08, "polarisation_of_plasmon_and_onset": "along c", "lowest_plasmon_eV": 17.73, "interband_onset_eV": null, "reflectance_percent": {"450 nm": 48, "550 nm": 54, "633 nm": 53, "650 nm": 52}, "permittivity_at_633_nm": {"ε1": 2.2, "ε2": 20}, "interband_ε2": {"0.5 eV": 60, "0.75 eV": 35, "1 eV": 32, "1.25 eV": 33, "1.5 eV": 32, "2 eV": 20, "3 eV": 14, "5 eV": 11}, "colour_CIELAB": {"L*": 78, "a*": -2, "b*": 4, "C*": 5}, "sunlight_absorbed_by_an_opaque_piece_percent": 44, "daylight_through_a_10_nm_film_percent": 23, "width_of_hyperbolic_range_eV": 0.0, "absorption_of_a_small_sphere_in_water_um2_per_um3": {"400 to 700 nm": 15, "700 to 1350 nm": 4.4}, "mean_interband_ε2_from_800_to_2500_nm": 36}, "structure": {"cell": {"a": 7.477, "c": 3.626}, "sites": [["Zr", "3f", 0.4131, 0, 0], ["Zr", "3g", 0.7528, 0, 0.5], ["Ni", "1a", 0, 0, 0], ["As", "2d", "1/3", "2/3", 0.5]], "relaxed_in": "r²SCAN", "starting_structure": "a calculated one from the Alexandria database"}, "ground_state": {"method": "r²SCAN", "program": "dft", "energy_above_hull_meV_per_atom": 2, "magnetic_order": "none"}, "notes_on_the_results": {"notes": ["The free electrons' plasma energy is 3.12 eV (2.1 across c and 4.5 along c). The plasmon is given for light polarised along c, where the crystal conducts best. That polarisation's ε₁ first rises through zero at 1.01 eV, but with an ε₂ of 31 that is too damped to count as a plasmon. The lowest zero that is sharp, or has little loss, is the plasmon at 17.73 eV.", "For light polarised along c, the ε₂ of the transitions between bands is already over 1 at 0.3 eV, the lowest energy that is looked at, so no onset is given. A clear window, in which it stays under 1 just above the plasmon, is looked for only where the plasmon lies under 5 eV.", "At 633 nm, by axis, ε is 5.3 + 20i across c and −4.0 + 22i along c. Depending on the polarisation, it reflects 50% across c and 59% along c, a contrast of 9 points.", "The absorption of a small sphere of it in water has no strong, clear peak between 0.5 and 5 eV, but rises to 48 μm² per μm³ by 5 eV. The sphere's plasmon needs ε₁ near −3.5 and a small ε₂.", "From 1.74 eV to 2.57 eV, ε₁ is negative for one polarisation and positive for another, and that is the widest of several such stretches. But to count as hyperbolic it has to be larger in size than ε₂ in both, and no such range is 0.05 eV wide. Within that stretch it comes nearest at 2.16 eV, where ε is 5.9 + 20i across c and −6.2 + 18i along c."]}, "run_times": {"this_property": ["r²SCAN single point with independent-particle optics (9 atoms, 432 k-points, 148 bands, k·p interpolation between the k-points): 2.0 min on 4 vCPUs (AMD EPYC)."]}}